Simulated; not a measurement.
{"material": "amorphous Si₇₀K₃₀ oxide", "family": "silicate glasses and oxynitrides", "design": {"base": "Si", "second": "K", "second_percent": 30, "third": null, "third_percent": 0, "fourth": null, "fourth_percent": 0, "nitrogen": 0}, "nominal_atomic_percent": {"K": 11.76, "O": 60.78, "Si": 27.45}, "method": "One cell of this glass, which learned potentials quenched from the melt and DFT then relaxed. One cell's values scatter about the glass's. Springs kept the hot anions from pairing. So fast a quench leaves more disorder than a real glass has, and the composition may really crystallise or unmix. VASP then calculated the cells in r²SCAN+rVV10 at one k-point, without spin. A cell counts as relaxed if no force is over 0.15 eV/Å. A learned potential proposes how the ions follow a strain or a field, and directions in which it slides are pinned. That can leave one cell's modulus a fifth too high. The moduli are Voigt's averages, an upper bound. Neighbours are counted within 1.32 times the cation's usual distance to its three nearest anions, and their means are over the cations. The mean bond length averages each kind of bond's median. The formation energy is from the elements' crystals and molecules, whose runs had their own cutoff and k-meshes, with no correction. The electrons' responses are plain r²SCAN's. The spectrum is of independent electrons on a finer mesh, with the empty bands raised by HSE06's shift. Tauc's line is fitted where α is 30,000 to 200,000 per cm, and no gap is given where it ends well below the cells' lowest transitions. The index is at 633 nm, from ε∞ in a finite field, with that spectrum's dispersion.", "check_against_measurements": {"summary": "Against measurements on dense films and bulk glasses of oxides and oxynitrides, this method's mean error, and its root-mean-square error in a change, were: density 1% low and 5% (45 cases); Young's modulus 18% low and 21% (29 cases); index 1% high and 3% (34 cases); dielectric constant κ 3% low and 37% (76 cases); Tauc gap 13% low and 23% (31 cases, and 1 with no value). Over amorphous materials of all sorts, they were 1% high and 2% for 50 bond lengths, and 1% high and 13% for 53 coordination numbers. No formation energy or thermal conductivity was compared.", "properties": {"density": {"bar": "met", "least_change_taken_as_resolved": "12%"}, "Young's modulus": {"bar": "missed, with an error in a change of 21% (23% among films), against a bar of 11% and 64% for predicting no change", "least_change_taken_as_resolved": "26%"}, "refractive index": {"bar": "missed, with an error in a change of 4.1% among films, against a bar of 3.5% and 19% for predicting no change", "least_change_taken_as_resolved": "7%"}, "dielectric constant κ": {"bar": "missed, with an error in a change of 37% (45% among films), against a bar of 15% and 90% for predicting no change", "least_change_taken_as_resolved": "57%"}, "Tauc gap": {"bar": "missed, with an error in a change of 23%, against a bar of 9% and 39% for predicting no change", "least_change_taken_as_resolved": "26%"}, "mean bond length": {"bar": "missed, with an error in a change of 2.7% among films, against a bar of 2% and 22% for predicting no change", "least_change_taken_as_resolved": "4%"}, "mean coordination number": {"bar": "missed, with an error in a change of 13% (15% among films), against a bar of 10% and 69% for predicting no change", "least_change_taken_as_resolved": "17%"}}}, "atoms_in_the_cell": {"K": 12, "O": 62, "Si": 28}, "density_g_per_cm3": 2.418, "youngs_modulus_gpa": 51.344, "mean_coordination": 5.025, "mean_bond_length_angstrom": 2.211, "formation_energy_ev_per_atom": -2.864, "bulk_modulus_gpa": 29.703, "shear_modulus_gpa": 21.183, "failures": [], "structure_from_the_learned_potential": {"cubic_cell_side_angstrom": 11.611, "positions_angstrom": {"K": [[0.471, 5.537, 8.717], [7.087, 10.235, 6.92], [8.715, 7.955, 10.669], [10.852, 2.176, 2.952], [2.048, 7.881, 6.461], [2.926, 11.054, 8.57], [2.405, 2.463, 7.365], [0.745, 1.568, 10.807], [5.621, 7.209, 8.616], [6.087, 0.165, 2.344], [5.83, 2.566, 8.063], [3.644, 4.624, 11.116]], "O": [[4.38, 1.308, 4.459], [2.518, 5.489, 2.255], [5.046, 6.384, 5.805], [4.698, 10.441, 4.559], [5.045, 5.726, 3.224], [11.599, 5.12, 1.827], [8.335, 6.97, 6.755], [3.924, 9.897, 2.055], [10.923, 6.593, 11.388], [5.524, 2.12, 0.208], [5.612, 11.482, 10.493], [10.907, 9.709, 2.524], [10.101, 0.211, 6.656], [0.298, 4.12, 10.966], [3.633, 0.331, 0.48], [6.963, 4.163, 0.699], [9.461, 4.602, 0.505], [11.188, 2.665, 6.488], [9.447, 10.398, 4.596], [3.756, 1.796, 9.841], [4.23, 8.022, 3.938], [8.023, 10.84, 11.465], [8.027, 1.697, 0.991], [0.714, 0.453, 3.943], [3.993, 3.439, 3.172], [10.841, 4.694, 4.844], [0.497, 1.003, 8.318], [6.859, 7.436, 4.061], [7.928, 6.438, 1.789], [2.199, 9.692, 4.062], [2.97, 5.272, 4.807], [0.583, 6.672, 3.82], [9.504, 6.798, 3.872], [10.243, 7.319, 8.649], [4.101, 7.043, 10.748], [1.16, 7.497, 1.366], [1.507, 10.697, 1.269], [1.513, 7.57, 10.328], [3.219, 5.108, 7.472], [11.362, 9.197, 11.594], [10.718, 0.031, 0.809], [8.434, 4.118, 2.886], [7.731, 0.313, 9.047], [6.488, 2.767, 4.018], [8.995, 2.835, 5.028], [8.789, 11.393, 2.232], [2.593, 11.507, 5.817], [0.32, 10.102, 5.744], [9.554, 2.08, 8.346], [4.706, 3.649, 5.754], [7.485, 4.942, 5.245], [9.67, 9.229, 6.849], [6.971, 9.404, 9.429], [7.564, 2.661, 10.153], [5.008, 0.288, 6.853], [9.36, 4.588, 7.012], [8.43, 8.872, 2.655], [10.934, 7.051, 6.082], [9.584, 1.139, 10.772], [3.269, 8.552, 8.631], [3.073, 9.538, 11.099], [6.796, 4.992, 7.847]], "Si": [[1.385, 10.958, 4.792], [0.461, 7.736, 11.507], [4.204, 0.078, 5.536], [3.12, 8.116, 10.15], [4.9, 2.806, 4.372], [9.031, 0.348, 0.581], [7.896, 5.378, 6.826], [5.357, 6.916, 4.289], [7.8, 3.682, 4.304], [11.026, 5.019, 0.27], [8.186, 7.355, 3.124], [8.202, 4.862, 1.47], [10.821, 1.398, 7.528], [7.058, 10.808, 10.1], [10.099, 3.692, 5.903], [11.561, 10.316, 1.166], [1.059, 6.219, 2.338], [8.647, 1.561, 9.556], [7.056, 2.65, 0.095], [10.842, 6.315, 4.651], [4.587, 1.052, 10.955], [3.039, 10.457, 0.785], [10.351, 10.394, 5.959], [9.414, 10.129, 3.008], [3.589, 4.998, 3.33], [9.794, 7.621, 7.198], [3.732, 9.517, 3.619], [3.991, 5.124, 6.124]]}}, "structure_relaxed_by_dft": {"cubic_cell_side_angstrom": 11.557, "positions_angstrom": {"K": [[0.361, 5.477, 8.64], [7.003, 10.083, 6.844], [8.684, 7.988, 10.718], [10.891, 2.266, 2.899], [2.054, 7.815, 6.38], [2.809, 10.977, 8.511], [2.418, 2.409, 7.305], [0.804, 1.55, 10.793], [5.653, 7.159, 8.602], [6.062, 0.108, 2.284], [5.792, 2.489, 8.025], [3.474, 4.571, 10.713]], "O": [[4.433, 1.241, 4.443], [2.498, 5.472, 2.304], [5.05, 6.337, 5.826], [4.671, 10.321, 4.553], [5.04, 5.633, 3.259], [11.529, 5.127, 1.839], [8.262, 6.951, 6.751], [3.913, 9.785, 2.033], [10.876, 6.563, 11.324], [5.438, 2.173, 0.166], [5.611, 11.46, 10.445], [10.84, 9.655, 2.508], [10.055, 0.246, 6.638], [0.347, 4.099, 10.932], [3.643, 0.311, 0.502], [6.91, 4.189, 0.705], [9.424, 4.565, 0.473], [11.178, 2.683, 6.472], [9.376, 10.363, 4.592], [3.669, 1.734, 9.769], [4.165, 7.913, 3.931], [8.013, 10.803, 11.405], [7.931, 1.709, 0.98], [0.68, 0.434, 3.881], [3.929, 3.372, 3.192], [10.806, 4.702, 4.816], [0.502, 1.002, 8.313], [6.814, 7.419, 4.05], [7.93, 6.43, 1.784], [2.163, 9.62, 4.022], [2.97, 5.214, 4.862], [0.586, 6.706, 3.824], [9.462, 6.834, 3.883], [10.15, 7.308, 8.67], [4.086, 6.994, 10.673], [1.175, 7.478, 1.341], [1.509, 10.63, 1.259], [1.506, 7.537, 10.237], [3.284, 5.009, 7.535], [11.306, 9.167, 11.514], [10.674, 0.047, 0.8], [8.445, 4.102, 2.859], [7.728, 0.345, 8.999], [6.481, 2.75, 3.959], [8.976, 2.812, 5.011], [8.76, 11.402, 2.238], [2.57, 11.448, 5.761], [0.302, 10.059, 5.72], [9.528, 2.135, 8.316], [4.725, 3.586, 5.746], [7.469, 4.928, 5.201], [9.605, 9.211, 6.852], [6.954, 9.372, 9.366], [7.512, 2.703, 10.096], [4.963, 0.219, 6.862], [9.333, 4.593, 6.981], [8.352, 8.881, 2.635], [10.872, 7.031, 6.106], [9.548, 1.212, 10.749], [3.273, 8.5, 8.537], [3.064, 9.493, 11.01], [6.743, 4.911, 7.793]], "Si": [[1.359, 10.895, 4.745], [0.465, 7.707, 11.427], [4.192, 0.027, 5.52], [3.116, 8.07, 10.062], [4.901, 2.757, 4.351], [8.987, 0.391, 0.587], [7.85, 5.347, 6.794], [5.334, 6.849, 4.297], [7.791, 3.659, 4.265], [10.988, 4.996, 0.272], [8.144, 7.36, 3.115], [8.179, 4.853, 1.453], [10.783, 1.422, 7.511], [7.049, 10.779, 10.038], [10.073, 3.69, 5.874], [11.503, 10.271, 1.157], [1.056, 6.222, 2.345], [8.614, 1.613, 9.521], [6.979, 2.682, 0.087], [10.792, 6.329, 4.654], [4.545, 1.05, 10.891], [3.037, 10.381, 0.774], [10.283, 10.367, 5.951], [9.357, 10.116, 3.001], [3.562, 4.941, 3.365], [9.718, 7.607, 7.209], [3.7, 9.415, 3.599], [4.023, 5.055, 6.162]]}}, "run_times": ["melt and quench on the learned potential PET-MAD-S 1.6 (with VASP's single points, to correct its pressure), 6 runs (102 atoms): 4,562 to 8,726 s each on 4 vCPUs (AMD EPYC).", "r²SCAN+rVV10 relaxation in VASP, 6 runs (102 atoms): 651 to 1,297 s each on 16 vCPUs (AMD EPYC, Intel Xeon).", "r²SCAN response to a field in VASP, 4 runs (102 atoms): 1,361 to 2,521 s each on 16 vCPUs (AMD EPYC).", "r²SCAN+rVV10 force constants in VASP, 4 runs (102 atoms): 808 to 869 s each on 16 vCPUs (AMD EPYC).", "r²SCAN+rVV10 elastic constants in VASP, 6 runs (102 atoms): 963 to 1,626 s each on 16 vCPUs (AMD EPYC, Intel Xeon).", "HSE06 levels in VASP, 4 runs (102 atoms): 131 to 212 s each on 16 vCPUs (AMD EPYC, Intel Xeon).", "r²SCAN optical spectrum in VASP, 4 runs (102 atoms): 603 to 1,096 s each on 16 vCPUs (AMD EPYC)."]}